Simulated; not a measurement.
{"formula": "ZrFePt2", "space_group": "I4/mmm", "property": "plasma frequency and Fermi velocity", "method": {"name": "r²SCAN", "program": "The DFT code and BoltzTraP2 26.3.1", "known_error": "In our tests on 28 metals, its plasma frequencies missed the measured ones by 13% in the median and were mostly too high, most of all in the magnets Fe and FeSn, at 1.7 and 2.6 times the measured."}, "notes": ["BoltzTraP2 interpolated the bands from 301 irreducible k-points. The sums over the Fermi surface are at 300 K, without spin–orbit coupling. The plasma frequency is Drude's, unscreened. All electrons are taken to have one mean free path λ, which isn't calculated. Correlations that make electrons heavier are left out.", "These are the figures of the magnetic order that is given, and can change much with that order.", "The remaining notes are on the crystal's structure and ground state.", "r²SCAN puts the magnetic metals Cr, Fe and Co too low in energy beside many of their compounds, so one that has been made can seem unstable, most of all where that element is among its competing phases.", "r²SCAN can give a metal moments that are too large, or that the real one lacks, and can choose the wrong order."], "structure": {"cell": {"a": 3.992, "c": 7.958}, "sites": [["Zr", "2a", 0, 0, 0], ["Fe", "2b", 0, 0, 0.5], ["Pt", "4d", 0, 0.5, 0.25]], "relaxed_in": "r²SCAN", "starting_structure": "a calculated one from the Alexandria database"}, "values": {"plasma_frequency_eV": 4.95, "rms_fermi_velocity_1e5_m_per_s": 5.71, "resistivity_times_mean_free_path_1e-16_ohm_m2": 12.4, "lowest_plasma_frequency_eV": 4.55, "highest_plasma_frequency_eV": 5.67, "resistivity_times_mean_free_path_along_best_axis_1e-16_ohm_m2": 10.4, "resistivity_times_mean_free_path_along_worst_axis_1e-16_ohm_m2": 13.8, "spin_polarisation_of_current_percent": -13}, "ground_state": {"method": "r²SCAN", "program": "dft", "energy_above_hull_meV_per_atom": 73, "magnetic_order": "ferromagnetic"}, "notes_on_the_results": {"notes": ["The plasma frequency is 4.55 eV in the ab plane and 5.67 along c, with a root mean square of 4.95.", "The resistivity times λ is 13.8 × 10⁻¹⁶ Ω m² in the ab plane and 10.4 along c, with a harmonic mean of 12.4.", "The mean plasma frequency is 3.27 eV for the majority spin and 3.73 eV for the minority spin, which add in squares. In these sums the two spins have 0.16 and 0.30 states per eV and atom, with root-mean-square velocities of 6.33 and 5.33 × 10⁵ m/s. With one relaxation time, the current's spin polarisation is 13%, in favour of the minority spin."]}, "run_times": {"this_property": ["r²SCAN single point with band energies, 3 runs (4 atoms, 3,456 k-points, spin-polarised): from 9 s (bands at 105 k-points) to 16 s (bands at 320 k-points) on 16 vCPUs (Intel Xeon), summing to 40 s.", "BoltzTraP2, band interpolation and Boltzmann transport, 2 runs (4 atoms, 7 bands): 18 s (105 irreducible k-points) and 23 s (301 irreducible k-points) on 4 vCPUs (AMD EPYC).", "Together these used 13 vCPU-minutes."]}}